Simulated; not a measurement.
{"formula": "C9H21P", "space_group": "P-1", "property": "point defect", "of": {"defect": "H vacancy", "site": ["H", "2i", 0.2057, 0.4498, 0.4879]}, "method": {"name": "r²SCAN+rVV10 supercell at one k-point, searched from several starting structures in PBEsol, corrected for its size, and set against HSE06's band edges", "program": "VASP 6.6.1, with our DFT code for the band edges and the permittivity, and pydefect 0.10.1 for the correction"}, "notes": ["The remaining notes are on the crystal's structure and ground state.", "In a crystal of molecules, the gap in r²SCAN+rVV10 was typically 35 to 45% narrower than by G₀W₀ in our tests."], "caution": "Some of these results are doubtful; see the notes after them.", "values": {"host_band_gap_eV": 5.62, "stable_charges": [1, 0, -1], "transition_levels": [{"charges": "+1/0", "above_valence_band_eV": 0.73, "below_conduction_band_eV": 4.88}, {"charges": "0/-1", "above_valence_band_eV": 3.89, "below_conduction_band_eV": 1.73}], "formation_energy_with_fermi_level_at_valence_band_top_eV": {"+1": 0.76, "0": 1.5, "-1": 5.38}, "formation_energy_with_fermi_level_in_mid_gap_eV": 1.5, "growth_for_these_energies": {"chemical_potentials_from_elements_at_0_K_eV": {"H": -0.32}, "in_equilibrium_with": ["the phases into which the crystal would decompose, in its place", "elemental C", "solid CH₄ from the Materials Project"]}, "unpaired_electrons": {"+1": 0, "0": 1, "-1": 0}, "capture_of_a_carrier": {"charge_before": -1, "captures": "hole", "zero_phonon_line_eV": 3.89, "relaxation_energy_eV": 0.56, "mean_phonon_energy_meV": 89, "huang_rhys_factor": null, "classical_barrier_to_nonradiative_capture_eV": 4.95, "emission_peak_if_radiative_eV": 3.33, "emission_width_at_300_K_eV": 0.54}}, "structure": {"cell": {"a": 5.468, "b": 7.825, "c": 11.693, "alpha": 95.89, "beta": 94.71, "gamma": 93.36}, "sites": [["C", "2i", 0.0079, 0.0949, 0.2414], ["C", "2i", 0.0288, 0.5384, 0.7519], ["C", "2i", 0.2216, 0.3258, 0.4367], ["C", "2i", 0.2255, 0.3823, 0.9109], ["C", "2i", 0.2385, 0.5419, 0.8469], ["C", "2i", 0.2491, 0.1015, 0.1844], ["C", "2i", 0.2559, 0.1855, 0.517], ["C", "2i", 0.2821, 0.9336, 0.1106], ["C", "2i", 0.4727, 0.2291, 0.6078], ["H", "2i", -0.0003, -0.0153, 0.2921], ["H", "2i", 0.0269, 0.4191, 0.6936], ["H", "2i", 0.0557, 0.3728, 0.9535], ["H", "2i", 0.0864, 0.1637, 0.559], ["H", "2i", 0.1484, 0.9298, 0.8245], ["H", "2i", 0.1494, 0.4636, 0.2112], ["H", "2i", 0.1392, 0.9101, 0.0386], ["H", "2i", 0.2057, 0.4498, 0.4879], ["H", "2i", 0.2356, 0.6579, 0.9078], ["H", "2i", 0.228, 0.2658, 0.8509], ["H", "2i", 0.2549, 0.2079, 0.1305], ["H", "2i", 0.2826, 0.0634, 0.4665], ["H", "2i", 0.2698, 0.8238, 0.161], ["H", "2i", 0.3798, 0.3826, 0.9764], ["H", "2i", 0.3843, 0.3419, 0.389], ["H", "2i", 0.4041, 0.129, 0.2505], ["H", "2i", 0.4146, 0.5532, 0.8088], ["H", "2i", 0.3564, 0.7546, 0.4335], ["H", "2i", 0.4604, 0.9352, 0.0749], ["H", "2i", 0.4501, 0.3495, 0.661], ["H", "2i", 0.4913, 0.1272, 0.6645], ["P", "2i", 0.0636, 0.7163, 0.6607]], "relaxed_in": "r²SCAN+rVV10", "starting_structure": "a measured one from the Crystallography Open Database"}, "ground_state": {"method": "r²SCAN+rVV10", "program": "our DFT code", "energy_above_hull_meV_per_atom": 45, "magnetic_order": "none"}, "notes_on_the_results": {"notes": ["Charges from +3 to −1 were calculated, in a supercell of 124 atoms whose images lie 9.3 Å apart. There, at one mean-value k-point, away from Γ, VASP relaxed eleven defect structures with PBEsol, and then, with r²SCAN+rVV10, the best at each charge that the defect held. A relaxation stops, often at its first step in the second functional, once it is predicted to gain under 4 meV more in the first or 8 meV in the second, and that gain is counted. One that runs out of steps may have up to 50 meV left. The size correction (after Kumagai and Oba) uses a static permittivity of 2.5 to 2.7 by axis. Of two sites it is on the one that is lowest at a charge of +1, by 1.43 eV in PBEsol. Its other charges were started only there, and on another site its levels may differ. Of the 21 sites that H has, only three were calculated.", "Aligned by the mean electrostatic potential, HSE06's valence-band top lies 0.46 eV below r²SCAN+rVV10's, and its conduction-band bottom 0.41 eV above r²SCAN+rVV10's, whose gap is 4.75 eV with the supercell's settings. Unless it is said below, a deep level stays put while those edges move, so its depth changes by that edge's shift.", "At a charge of +1, one H atom nearby moves 1.8 Å, into the empty site (so that the vacancy is then on that atom's site), and then has 1 C at 1.10 Å. At a charge of 0, with one unpaired electron and 69% of the atoms' spin on one C, one H atom nearby moves 1.5 Å, into the empty site (so that the vacancy is then on that atom's site), and then has 1 C at 1.09 Å. At a charge of −1, its nearest C (at first 1.10 Å away) moves about 0.1 Å outwards.", "By these energies the crystal can't form from H₂ at 1000 K and 1 bar (−0.71 eV for H), so, of the growths that its competing phases allow, the one that needs the least of that gas is taken, whether or not it is the best. These energies put the crystal 45 meV per atom above its competing phases of other formulas, so it is taken as level with them, which narrows the chemical potentials' range or fixes them.", "At a charge of −1 the defect can capture a hole from the valence-band top, which frees 3.89 eV. The atoms then move, by 3.4 amu^½ Å in mass-weighted distance, and give 0.56 eV to phonons, so the emission peaks at 3.33 eV. By the forces that set off that motion, the phonons' mean energy is 89 meV, and so the Huang–Rhys factor is 6.3. That makes the band 0.53 eV wide at half its height in the cold, and 0.54 eV at 300 K. The two states' parabolas cross 4.9 eV up, which is the classical barrier to capture without light. Any error in HSE06's gap passes into these energies. Stiff modes rule the phonons' mean energy, and far softer ones the atoms' motion, so that Huang–Rhys factor can't be trusted. The hole is taken from its band's edge, though by this method it first traps itself in this crystal, by 0.42 eV, which would lower the zero-phonon line by as much. In our tests in GaN, this method's emission peaks were 0.15 to 0.9 eV too low.", "It didn't settle on every site, so a lower one may have been missed.", "With the Fermi level less than 0.24 eV below the conduction-band bottom its energy is below zero, so it would form until it had pushed the Fermi level back.", "At a charge of +1 and 0 the vacancy has moved from the site that is named to a neighbouring one, which may be of another kind. Only the nearest neighbours are listed, so longer bonds may be left out. HSE06 often makes so wide a gap too narrow, by a few tenths of an eV or, in the widest, by over 2 eV, so levels may lie further from one edge or both than is given, and one just inside the true gap may be missed. The edges' error also passes into the formation energies of charged states, and of those with a shallow or localised carrier.", "The remaining notes are on the crystal's structure and ground state.", "Its volume ends 7% smaller than in the measured structure from which it began. The calculation leaves out thermal and zero-point expansion."], "on_the_method": {"known_error": "This sort of defect wasn't checked systematically, but donors' levels deeper than 0.1 eV were 0.4 eV from measured ones on average, and anion vacancies' 0.6 eV; formation energies were 0.5 eV off for Schottky and Frenkel pairs, nearly all in halides, and a like calculation of neutral oxygen vacancies was 0.8 eV off."}}, "run_times": {"this_property": ["Our DFT code, r²SCAN single point, 2 runs (62 atoms): 4 s (20 k-points) and 12 s (80 k-points) on 16 vCPUs (AMD EPYC).", "Our DFT code, r²SCAN single point with band energies, 4 runs (62 atoms): from 7 s (50 k-points, bands at 4 k-points) to 16 s (20 k-points, bands at 107 k-points) on 16 vCPUs (AMD EPYC), summing to 45 s.", "Our DFT code, HSE06 single point with band energies (62 atoms, 12 k-points, bands at 3 k-points): 3.7 min on 16 vCPUs (Intel Xeon).", "Our DFT code, r²SCAN DFPT Γ-point phonons, permittivity and Born charges with their ground state (62 atoms, 20 k-points, further k-points of its own for the field's response): 2.5 min on 16 vCPUs (Intel Xeon).", "pydefect, finite-size charge corrections, 11 runs: 2 to 3 s each on 4 vCPUs (AMD EPYC), summing to 27 s.", "Its runs, timed or not, include those on the perfect crystal, and any on an element, but not those behind its hull of competing phases."]}}